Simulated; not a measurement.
{"formula": "Y3Ni5Al19", "space_group": "Cmcm", "property": "relaxed structure and formation energy", "method": {"name": "r²SCAN", "program": "dft", "known_error": "On alloys and other crystals with few anions or none in our tests, it missed measured formation enthalpies by 0.05 eV per atom and volumes by 1.5% on average. Its competing phases and elements may have used any of our builds. Put on one zero, their energies agreed within 0.13 meV per atom in nine of ten, but about one magnetic run in fifty ended in another state."}, "notes": ["A learned potential took the relaxation's first steps, and DFT finished it. No distortion of lower symmetry was looked for, except any that an order of spins or orbitals brings, so the crystal may be unstable against one.", "The hull is built from a list of measured and predicted phases of these elements, in the same method. Most of those were relaxed by a learned potential and then loosely by DFT, which in a few left the potential's cell as it was.", "In our tests the cohesive energies of 22 transition metals missed by 0.4 eV per atom on average, and a compound carries its elements' errors in proportion.", "The states at the Fermi level are averaged over about 0.1 eV.", "A label such as Y1 counts that element's sites, in the structure's order.", "The formation energy is relative to hcp Y (ferromagnetic in r²SCAN, unlike the real metal; the moments lower that metal by about 40 meV per Y atom), ferromagnetic fcc Ni and fcc Al.", "Our list of phases has no other structure of this formula, so none was compared.", "The relaxed crystal is itself among the listed phases, one from the Materials Project."], "structure": {"cell": {"a": 4.049, "b": 15.885, "c": 26.903}, "sites": [["Y", "4c", 0, 0.1104, 0.25], ["Y", "8f", 0, 0.3332, 0.1351], ["Ni", "4c", 0, 0.4535, 0.25], ["Ni", "8f", 0, 0.1589, 0.5423], ["Ni", "8f", 0, 0.4463, 0.584], ["Al", "4c", 0, 0.3056, 0.25], ["Al", "8f", 0, 0.036, 0.6005], ["Al", "8f", 0, 0.0792, 0.7018], ["Al", "8f", 0, 0.0962, 0.0374], ["Al", "8f", 0, 0.1292, 0.1351], ["Al", "8f", 0, 0.266, 0.0284], ["Al", "8f", 0, 0.2781, 0.6932], ["Al", "8f", 0, 0.2917, 0.588], ["Al", "8f", 0, 0.4324, 0.031], ["Al", "8f", 0, 0.466, 0.6738]], "relaxed_in": "r²SCAN", "before_relaxation": {"source": "a calculated one from the Materials Project", "space_group": "Cmcm", "cell": {"a": 4.109, "b": 16.063, "c": 27.263}, "sites": [["Y", "4c", 0, 0.1123, 0.25], ["Y", "8f", 0, 0.3336, 0.1352], ["Ni", "4c", 0, 0.4547, 0.25], ["Ni", "8f", 0, 0.1585, 0.5419], ["Ni", "8f", 0, 0.4459, 0.5845], ["Al", "4c", 0, 0.306, 0.25], ["Al", "8f", 0, 0.0362, 0.6012], ["Al", "8f", 0, 0.0797, 0.7017], ["Al", "8f", 0, 0.0936, 0.0366], ["Al", "8f", 0, 0.1293, 0.1355], ["Al", "8f", 0, 0.2655, 0.029], ["Al", "8f", 0, 0.2765, 0.6933], ["Al", "8f", 0, 0.2907, 0.5882], ["Al", "8f", 0, 0.4333, 0.0311], ["Al", "8f", 0, 0.4645, 0.6741]]}}, "values": {"formation_energy_eV_per_atom": -0.53, "energy_above_hull_meV_per_atom": 7, "cohesive_energy_eV_per_atom": 4.38, "band_gap_eV": 0.0, "states_at_fermi_level_per_eV_per_atom": 0.26, "unenhanced_sommerfeld_coefficient_mJ_per_K2_per_mol_of_atoms": 0.6, "density_g_per_cm3": 4.12, "volume_Å3_per_atom": 16.02, "magnetic_order": "none", "dimensions_of_bonding": 3, "is_polar": false, "nearest_neighbours_Å": {"Ni–Al": 2.35, "Al–Al": 2.59, "Y–Al": 3.04}, "neighbours": {"Y1 and Y2": "13 Al at 3.04 to 3.36 Å and 2 Ni at 3.21 to 3.22 Å", "Ni1": "7 Al (1 at 2.35, 2 at 2.42 and 4 at 2.46 Å) and 2 Y at 3.21 Å", "Ni2": "8 Al at 2.36 to 2.55 Å and 2 Y at 3.22 Å", "Ni3": "9 Al at 2.40 to 2.73 Å", "Al1": "1 Ni at 2.35 Å, 8 Al (4 at 2.86 and 4 at 3.02 Å) and 3 Y (1 at 3.10 and 2 at 3.12 Å) [distorted cuboctahedron]", "Al2": "3 Ni (1 at 2.50 and 2 at 2.52 Å), 7 Al at 2.70 to 3.04 Å and 2 Y at 3.05 Å", "Al3": "2 Ni at 2.46 Å, 7 Al at 2.59 to 3.17 Å and 3 Y (2 at 3.04 and 1 at 3.28 Å)", "Al4": "3 Ni (1 at 2.36 and 2 at 2.47 Å) and 7 Al at 2.68 to 3.02 Å", "Al5": "8 Al at 2.68 to 2.95 Å, 2 Ni at 2.73 Å and 2 Y at 3.11 and 3.24 Å", "Al6": "3 Ni (2 at 2.38 and 1 at 2.55 Å), 7 Al (6 at 2.59 to 2.74 and 1 at 3.16 Å) and 1 Y at 3.06 Å", "Al7": "8 Al at 2.84 to 3.17 Å and 4 Y (2 at 3.09 and 2 at 3.11 Å) [cuboctahedron]", "Al8": "2 Ni at 2.44 and 2.46 Å, 8 Al at 2.70 to 3.16 Å and 2 Y at 3.10 Å", "Al9": "3 Ni (1 at 2.40 and 2 at 2.51 Å), 6 Al at 2.64 to 2.80 Å and 1 Y at 3.21 Å [1 more Ni at 3.10 Å]", "Al10": "2 Ni at 2.42 and 2.44 Å (155° apart), 7 Al at 2.73 to 3.04 Å and 3 Y (2 at 3.13 and 1 at 3.36 Å)"}, "lowest_mixture_of_other_formulas": [{"formula": "YNi3Al9", "space_group": "R32", "share_of_atoms": 0.802, "formation_energy_eV_per_atom": -0.553, "structure_is_by_analogy": true}, {"formula": "YAl3", "space_group": "P6_3/mmc", "share_of_atoms": 0.198, "formation_energy_eV_per_atom": -0.468, "structure_is_from": "the Materials Project"}], "energy_above_that_mixture_meV_per_atom": 7}, "notes_on_the_results": {"notes": ["No lower state came from starting with parallel spins."]}, "run_times": {"relaxation_and_ground_state": ["The learned potential PET-OMat, first guess at the structure, which DFT may not use (54 atoms): 14 s on 4 vCPUs (AMD EPYC).", "r²SCAN single point, 5 runs (54 atoms): from 59 s (48 k-points, light settings) to 6.2 min (48 k-points, spin-polarised, light settings) on 4 vCPUs, summing to 12 min.", "r²SCAN relaxation (54 atoms, 48 k-points, 5 steps): 5 s on one H100 GPU.", "r²SCAN single point with band energies (54 atoms, 96 k-points, bands at 76 k-points): 5 s on one H100 GPU.", "Together these used 49 vCPU-minutes and 10 s of an H100."]}}